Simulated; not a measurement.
{"formula": "NH4BAsO4F", "space_group": "Cc", "property": "electronic permittivity and Born charges", "method": {"name": "HSE06 perturbation theory, with the ions held, on the structure from r²SCAN+rVV10", "program": "dft", "known_error": "In our tests of HSE06 on 19 crystals without moments, the electronic permittivity was typically 2% from the measured one, and at worst 35% too low, but no tested crystal was molecular or hydrogen-bonded."}, "notes": ["The indices and the reflectance, at normal incidence, hold well below the gap and above the vibrations, and the polarisability is by Clausius and Mossotti's relation. A single permittivity is a mean over directions, and the single index and the reflectance follow from the mean electronic permittivity. The principal indices are listed lowest first, and the birefringence is their spread.", "Tensors have x along a and y in the plane of a and b, and a Born tensor is that of the atom at its site's listed position, with a row for each direction of the field. An element's sites are numbered in the structure's order.", "The structure's stability wasn't tested in HSE06.", "The remaining notes are on the crystal's structure and ground state.", "The gap in r²SCAN+rVV10 is typically 20 to 30% too narrow, by our tests."], "values": {"electronic_permittivity": 2.46, "refractive_index": 1.57, "principal_refractive_indices": [1.551, 1.572, 1.583], "birefringence": 0.032, "reflectance_below_the_gap": 0.049, "electronic_polarisability_Å3_per_formula_unit": 8.67, "electronic_permittivity_tensor": [[2.47, 0, -0.02], [0, 2.5, 0], [-0.02, 0, 2.41]], "born_charges_e": [{"site": "N", "mean": -0.66, "tensor": [[-0.62, -0.05, 0.07], [-0.05, -0.67, -0.01], [0.03, -0.01, -0.67]]}, {"site": "H1", "mean": 0.54, "tensor": [[0.23, -0.03, 0.01], [0, 0.88, 0.29], [0, 0.41, 0.51]]}, {"site": "H2", "mean": 0.47, "tensor": [[0.56, -0.2, 0.17], [-0.21, 0.37, -0.12], [0.25, -0.17, 0.47]]}, {"site": "H3", "mean": 0.54, "tensor": [[0.71, -0.31, -0.23], [-0.28, 0.41, 0.17], [-0.34, 0.23, 0.51]]}, {"site": "H4", "mean": 0.45, "tensor": [[0.4, -0.05, -0.06], [-0.02, 0.32, -0.03], [-0.01, -0.01, 0.62]]}, {"site": "B", "mean": 2.54, "tensor": [[2.73, -0.5, -0.66], [0.47, 2.82, -0.09], [0.27, -0.08, 2.07]]}, {"site": "As", "mean": 3.4, "tensor": [[3.58, 0.26, 0.21], [-0.12, 3.61, -0.02], [-0.15, 0.04, 3.01]]}, {"site": "O1", "mean": -1.49, "tensor": [[-1.34, -0.01, 0.13], [-0.03, -1.37, -0.05], [0.21, -0.02, -1.78]]}, {"site": "O2", "mean": -1.57, "tensor": [[-2.1, 0.58, 0.63], [0.71, -1.45, -0.33], [0.36, -0.17, -1.16]]}, {"site": "O3", "mean": -1.61, "tensor": [[-2.04, 0.77, -0.3], [0.59, -1.65, 0.11], [-0.35, 0.12, -1.14]]}, {"site": "O4", "mean": -1.61, "tensor": [[-1.24, -0.07, 0.19], [-0.24, -2.49, -0.49], [0.1, -0.39, -1.11]]}, {"site": "F", "mean": -0.99, "tensor": [[-0.87, -0.11, -0.17], [0, -0.77, -0.09], [-0.37, -0.12, -1.34]]}]}, "structure": {"cell": {"a": 4.404, "b": 8.079, "c": 12.468, "beta": 90.14}, "sites": [["N", "4a", 0, 0.1487, 0], ["H", "4a", 0.013, 0.2666, 0.032], ["H", "4a", 0.198, 0.0863, 0.0164], ["H", "4a", 0.3227, 0.4144, 0.5357], ["H", "4a", 0.4634, 0.3455, 0.4193], ["B", "4a", 0.3899, 0.3399, 0.8052], ["As", "4a", 0.397, 0.0174, 0.7223], ["O", "4a", 0.0164, 0.4695, 0.0975], ["O", "4a", 0.1179, 0.1286, 0.2226], ["O", "4a", 0.1658, 0.4736, 0.8169], ["O", "4a", 0.2236, 0.1896, 0.7729], ["F", "4a", 0.0249, 0.1777, 0.4064]], "relaxed_in": "r²SCAN+rVV10", "starting_structure": "a calculated one from the Materials Project"}, "ground_state": {"method": "r²SCAN+rVV10", "program": "dft", "energy_above_hull_meV_per_atom": 20, "magnetic_order": "none"}, "notes_on_the_results": {"notes": ["Light that passes straight through the layers has indices of 1.570 and 1.583, which differ by 0.012."]}, "run_times": {"this_property": ["HSE06 single point (24 atoms, 12 k-points): 16 s on 16 vCPUs (Intel Xeon).", "HSE06 DFPT permittivity and Born charges with their ground state (24 atoms, 12 k-points, further k-points of its own for the field's response): 91 s on 16 vCPUs (Intel Xeon).", "Together these used 29 vCPU-minutes."]}}